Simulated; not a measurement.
{"step": "SiCl4* → SiCl3* + Cl*", "covered_by": "Si*, 18 in the cell, or 11.8 a nm²", "face": "TaSi₂(10-12)", "about": "Part of a network of reactions for the thermal atomic layer deposition of TaSi2 on itself. The slab was cut from the crystal at rev-vdW-DF2's lattice (a = 4.800, c = 6.586 Å), and is 7.6 Å thick, with its lowest 52% of atoms held and Si outermost. In rev-vdW-DF2 it had the lowest surface energy of 24 endings of 6 low-index faces that aren't polar, each in its smallest cell, at chemical potentials midway between those of the film's equilibria with its two neighbouring solids. In rev-vdW-DF2's tests of this slab with Cl, CO and an adatom, a finer k-mesh than the energies' moved an energy of adsorption by up to 0.009 eV (0.6%), a wider cell (where the site was the same) by 0.01 eV (0.7%), and more held layers by 0.06 eV (3.8%), where the percentages are of those energies' mean size.", "method": "Plane-wave PAW DFT in our DFT code. rev-vdW-DF2 made the structures and vibrations, from starts that learned potentials proposed, and r²SCAN+rVV10, optB88-vdW and RPBE are single points on those structures. optB88-vdW is close kin to rev-vdW-DF2, so their agreement shows little. RPBE has no dispersion, so it binds large fragments too weakly, to the slab and to each other. A star marks what is adsorbed. Energies are electronic, with no zero-point energy unless they say so. PET-MAD ran with D3 dispersion. The slab is Ta27Si60, with its lowest 45 atoms held, in a cell of 1.53 nm² by 27.5 Å, with a dipole correction. Its k-mesh is 2×2 shifted for structures and 3×3 shifted for energies, which are extrapolated from a Gaussian smearing of 0.2 eV. Each energy had a search for lower electronic states. rev-vdW-DF2's also tested for a magnet, and the other methods have spin only where it found one. In a bond or a structure the slab's atoms are marked (s) and the layer's (l), and z is from the slab's highest atom under the layer alone. Atoms count as bonded within 1.22 times the sum of their covalent radii plus 0.1 Å, and hollows of different stacking aren't told apart. Wavenumbers are with the slab held still, so by the reduced mass the stretch of a bond to one of its atoms is too low, by up to about half where that atom is much the lighter. The layer is held still too, so the stretch of a heavy atom's bond to one of its light atoms can be several times too low. The layer serves as the surface. Its atoms stay near their places in the lowest arrangement found in which all touch the slab, and none of the slab's moves by over about 1.8 Å. Each energy is taken against that layer alone. Whatever the equation names is added to the whole layer. Whether such a layer would form, or last at a process's temperature, isn't tested here. Each reactant and product is at its lowest found, in a cell of its own with the whole layer. But SiCl4* was sought by landing the free molecule, so a lower form may lie behind a barrier. A path may pass through such a form, and the values still count from the given one.", "the_layer_alone_in_rev-vdW-DF2": {"copies_by_their_bonds": {"Si to 1 Si and 1 Ta": 5, "Si to 3 Si and 1 Ta": 4, "Si to 2 Si and 2 Ta": 4, "Si to 1 Si": 2, "Si to 4 Si and 2 Ta": 1, "Si to 1 Si and 2 Ta": 1, "no bond to the slab": 1}, "contacts_of_bonding_length_between_copies": {"Si–Si": 20}, "it_rebuilds_the_face": "It moves atoms of the slab by up to about 1.6 Å."}, "search": "The learned potential PET-MAD began 18 scans and 40 guesses with the bonds half made, and refined the lowest. DFT tried 2 of its lowest paths, and a lower one may exist. Moves between sites are taken to be faster than the step.", "known_errors": ["Against 15 barriers of small molecules on Ru, Rh, Ir and NiAl, derived from measurements (three are those of functionals that match molecular beams, one of them RPBE), the mean absolute error was 0.41 eV (46% of the mean size) in rev-vdW-DF2, 0.50 (55%) in r²SCAN+rVV10, 0.35 (39%) in optB88-vdW and 0.16 (18%) in RPBE. On average rev-vdW-DF2 put the 7 from the gas 0.56 eV (77%) too low, the 5 splittings on the surface 0.29 eV (31%) too low and the 3 recombinations 0.28 eV (22%) too high. In rev-vdW-DF2, 29 differences between them of over 0.2 eV (0.87 on average) were 58% off, and 86% had the right sign. So rev-vdW-DF2 missed our pass mark (0.2 eV and 25%, with differences under 50% off and 85% right in sign). RPBE met it. Trends between faces are barely tested. No measured case had a halogen, a precursor or a large ligand, or was on Mo or a silicide.", "That check is of clean faces. Among spectators only two values were checked, water's binding among O on Ru and CO's barrier to burning among O on Rh (with 0.44 of a layer, against the measured 0.5), and the mean absolute error was 0.18 eV (20% of the mean size) in rev-vdW-DF2, 0.33 (37%) in r²SCAN+rVV10, 0.18 (21%) in optB88-vdW and 0.27 (30%) in RPBE. These are too few for a pass.", "A lower arrangement may exist. A fragment that is no step's reactant has seldom had such a start.", "Of 161 random states and tops on covered faces, a search twice as long from another seed found one lower by over 0.1 eV for 29 (18%), by 1.12 eV at most, and only a higher one for 25. It found one for 1 of the 2 that had none.", "In 14 random cases with no spin in the narrower cells, VASP's r²SCAN+rVV10 gave the saddles' heights over their two ends within 0.008 eV of this program's on average (1.0% of their mean size), and 0.04 eV at worst."], "outcome": "The top is a saddle that was converged on DFT's forces, with a negative curvature along its mode. DFT relaxations from its two sides gave the structures before and after it. Those could stop at 0.05 eV/Å, so either may be a shelf and no true minimum. It's the highest point of a path of several stages, not all of which DFT followed.", "top_above_the_reactants_eV": {"covered": {"rev-vdW-DF2": 0.53, "r²SCAN+rVV10": 0.67, "optB88-vdW": 0.57, "RPBE": 0.67, "range": "0.14 eV, 23% of their mean size (0.14 eV without RPBE)"}, "clean": {"rev-vdW-DF2": 0.49, "r²SCAN+rVV10": 0.58, "optB88-vdW": 0.54, "RPBE": 0.78}}, "top_above_the_free_molecule_eV": {"covered": {"rev-vdW-DF2": 0.05, "r²SCAN+rVV10": 0.19, "optB88-vdW": -0.04, "RPBE": 0.92, "range": "0.96 eV, 320% of their mean size (0.23 eV without RPBE)", "signs": "differ"}, "clean": {"rev-vdW-DF2": 0.08, "r²SCAN+rVV10": 0.16, "optB88-vdW": 0.02, "RPBE": 1.01}}, "rise_of_the_top_from_the_clean_face_eV": {"rev-vdW-DF2": -0.03, "r²SCAN+rVV10": 0.03, "optB88-vdW": -0.07, "RPBE": -0.09, "range": "0.12 eV, of values near zero (0.10 eV without RPBE)", "signs": "too near zero to tell"}, "rates": {"about": "By transition-state theory, at kT/h over the highest in free energy of the top and the two sides, with no tunnelling, diffusion or count of equivalent paths. Where two fragments meet, a constant is per site, and is to be multiplied by both coverages. The adsorbate's atoms vibrate harmonically on a rigid slab, with imaginary modes and those under 50 cm⁻¹ raised to that, which understates the entropy of what is loosely bound. They leave out the layer's own vibrations and the entropy of its arrangements. The products apart have no energy here, so no rise to them is counted.", "°C": [200, 300, 400], "forward": {"rev-vdW-DF2_zero_point_change_to_the_top_eV": -0.03, "rev-vdW-DF2_prefactor_over_the_top_at_300_°C_per_s": "9.3e+11", "log10_rate_constant_per_s": {"rev-vdW-DF2": [6.6, 7.5, 8.2], "r²SCAN+rVV10": [5.1, 6.4, 7.2], "optB88-vdW": [6.2, 7.2, 8.0], "RPBE": [5.1, 6.4, 7.2], "range": [1.5, 1.1, 1.0], "range_without_RPBE": [1.5, 1.1, 1.0]}}, "from_the_gas": {"about": "Of an ideal gas that is trapped at every collision, and then either leaves or takes this step, on 15 sites a nm².", "collisions_per_site_and_s_at_10_Pa": [6200.0, 5600.0, 5200.0], "log10_chance_per_collision": {"rev-vdW-DF2": [-4.6, -4.3, -4.1], "r²SCAN+rVV10": [-6.1, -5.5, -5.1], "optB88-vdW": [-3.6, -3.5, -3.4], "RPBE": [-13.9, -12.0, -10.6], "range": [10.3, 8.5, 7.2], "range_without_RPBE": [2.5, 2.0, 1.7]}}}, "in_rev-vdW-DF2": {"apart": {"SiCl4*": "no bond to the slab", "Cl*": "Cl to 1 Si"}, "along_the_path": {"before": {"eV_against_the_top_on_the_structures_mesh": -0.13, "parting_Si2–Cl4_Å": 2.11, "bonded": "Si to 1 Si"}, "top": {"eV_against_the_top_on_the_structures_mesh": 0.0, "parting_Si2–Cl4_Å": 2.25, "bonded": "Si to 1 Si"}, "after": {"eV_against_the_top_on_the_structures_mesh": -1.31, "parting_Si2–Cl4_Å": 4.12, "bonded": "Si to 1 Si; Cl to 1 Si"}}, "at_the_top": {"bonds_to_the_slab_Å": {"Si2–Si(l)": [2.4]}, "own_bonds_Å": {"Cl1–Si2": 2.11, "Si2–Cl3": 2.23, "Si2–Cl4": 2.25, "Si2–Cl5": 2.08}, "bader_charge_e": -0.52, "bader_charges_e": {"Cl1": -0.73, "Si2": 2.28, "Cl3": -0.69, "Cl4": -0.68, "Cl5": -0.7}, "work_function_eV": {"the_layer_alone": 4.92, "with_it": 5.88}, "wavenumbers_cm-1": "41i 16 25 36 82 93 121 151 191 222 232 275 361 453 529", "structure_Å": "Cl1 0.00 0.00 3.42; Si2 -0.86 1.88 3.87; Cl3 -3.06 1.58 3.71; Cl4 0.92 3.26 3.84; Cl5 -0.94 1.95 5.95; Si(l) -1.18 2.56 1.60"}}, "notes": ["SiCl4* is taken as it lands from the gas, with no full bond from its Si to the slab. A form with one may be much lower, and may be the one in which it lands on another face.", "The two faces' tops are bound in unlike ways, so their difference includes a change of path.", "In RPBE the reactant lies above the free molecule at this structure, so barriers and rates from that state mean little there."], "run_times": ["a search for a fragment's layers with the learned potential PET-MAD (120 atoms): 3,167 s on 16 vCPUs (AMD EPYC).", "anneals by molecular dynamics, and relaxations with a learned potential, and not DFT (105 atoms): 94 s on one shared H100.", "relaxations with a learned potential, and not DFT (105 atoms): 2 s on one shared H100.", "rev-vdW-DF2 relaxation of a slab in our DFT code, 4 runs (105 atoms): 73 to 184 s each on 16 vCPUs (AMD EPYC).", "rev-vdW-DF2 single point on a slab in our DFT code, with a search for lower electronic states, 4 runs (105 to 110 atoms): 32 to 478 s each on 16 vCPUs (AMD EPYC).", "a search for a fragment's poses with the learned potential PET-MAD (110 atoms): 744 s on 16 vCPUs (AMD EPYC).", "a search for a step's saddles with the learned potential PET-MAD (110 atoms): 2,001 s on 16 vCPUs (AMD EPYC).", "rev-vdW-DF2 search for a saddle and its ends in our DFT code, with the learned potential PET-MAD choosing the steps (110 atoms): 1,238 s on 16 vCPUs (AMD EPYC).", "r²SCAN+rVV10 single point on a slab in our DFT code, with a search for lower electronic states, 2 runs (105 to 110 atoms): 244 to 628 s each on 16 vCPUs (AMD EPYC, Intel Xeon).", "optB88-vdW single point on a slab in our DFT code, with a search for lower electronic states, 2 runs (105 to 110 atoms): 74 to 84 s each on 16 vCPUs (AMD EPYC).", "RPBE single point on a slab in our DFT code, with a search for lower electronic states, 2 runs (105 to 110 atoms): 79 to 87 s each on 16 vCPUs (AMD EPYC, Intel Xeon).", "rev-vdW-DF2 force constants of an adsorbate by finite differences in our DFT code (110 atoms): 635 s on 16 vCPUs (AMD EPYC)."]}